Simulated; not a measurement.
{"material": "amorphous SiO₂/largely crystalline HfO₂ with an oxide layer of 75% Nb and 25% La", "family": "dipole layers between amorphous silica and largely crystalline hafnia", "design": {"dopant": "Nb", "codopant": "La", "share": 25}, "added_cations_1e14_per_cm2": {"La": 1.81, "Nb": 5.44}, "method": "Learned potentials made this structure. NEP89 quenched the two films, and PET-MAD relaxed them, and then, with every mass set to 25 u, melted the middle of the stack at 5000 K, held it at 3200 K for 4.5 ps, cooled it to 1400 K in 9 ps and then to 100 K, and relaxed it. r²SCAN at 500 eV (PAW, Γ point, dipole correction) then relaxed it for up to 12 steps, towards 0.12 eV/Å. Atoms tagged 0 stayed where the potentials put them, and those tagged 2 moved as one body. The undoped stacks' and crystalline oxides' values were calculated beforehand in the DFT code, with the same PAW files. A threshold shift is the vacuum step of a blank, which is the same stack with a layer of HfO₂, less this stack's.", "check_against_measurements": "This method missed its check: for six elements, differences between mean shifts were 0.32 V off, where 0.25 was allowed and predicting no change gives 0.44. That supports a large change's direction, and not its size. The other quantities are unchecked. No measured shift was compared for Nb.", "limits": "There is no silicon channel, gate metal or fixed charge, and the layer was put at the interface by hand. The potentials have no explicit long-range electrostatics. PET-MAD's energies favour large dipoles more than r²SCAN's do, so it probably exaggerates differences between layers. The slab's free faces can set its gap. The melt's height is fixed by an assumed volume for each oxide, which the added thickness mostly repeats.", "note": "This is one small glass. Its step scatters from glass to glass by 0.6 to 1.2 V, depending on the layer, so only the mean of many is a prediction. A state's shares are as the DFT code divides it among the atoms, and another division would give other shares.", "zero_of_the_shifts": "The blank only adds HfO₂ to HfO₂, which should shift nothing, yet its vacuum step lies 0.26 ± 0.05 V from that of the stack with no layer, for an unknown cause. So the zero of these shifts is unsure by about that much, and those from the blank were mostly more negative than the measured ones. This layer's mean shift is negative from the blank and positive from the stack with no layer, so the calculation doesn't show which way it moves a threshold.", "threshold_shift_of_all_cells_V": {"mean": -0.256, "standard_error": 0.071, "cells": 127, "mean_from_the_stack_with_no_layer": 0.009}, "r2SCAN": {"vacuum_step_hafnia_less_silica_eV": -1.458, "slab_gap_eV": 3.247, "highest_filled_state_shares": {"O": 0.95, "Si": 0.0, "Hf": 0.05, "La": 0.0, "Nb": 0.0}, "lowest_empty_state_shares": {"O": 0.33, "Si": 0.0, "Hf": 0.06, "La": 0.02, "Nb": 0.59}, "threshold_shift_V": -0.219, "largest_force_left_eV_per_angstrom": 1.049, "dopants": {"La": {"effective_coordination_number": 4.83, "oxygen_bond_angstrom": 2.377, "share_of_its_oxygens_on_Si": 0.42, "share_of_its_oxygens_on_Hf": 0.33}, "Nb": {"effective_coordination_number": 4.96, "oxygen_bond_angstrom": 1.938, "share_of_its_oxygens_on_Si": 0.07, "share_of_its_oxygens_on_Hf": 0.79}}, "Si_O_Si_bridges": 44, "oxygens_on_one_Si": 8, "O_O_bonds": 0}, "structure_from_the_learned_potentials": {"cell_angstrom": [10.5, 10.5, 30.0], "elements": "O O O O Si O O Si Si Si O O Si O O O O Si Si O O O O O Si Si O Si O O O O O Si Si Si O Si Si Si Si O O O O O O Si O O O O O O O O O O Si Si Si O O Si O O Si O O O Si O O O Hf O O Hf O O O Hf O O Hf O Hf Hf O O O O Hf Hf Hf O O O Hf Hf O O O O O O O Hf Hf Hf Hf O O Hf Hf O O O O Hf O O Hf Hf O Hf O Hf O O O Hf O O O O O O Hf O O O O O O La O La O O O O Nb Nb O Nb O O O Nb Nb O Nb O O O O O O O", "tags": "01001011111001110110111010011010100000000111001001101010000100000110111021211212122221222112111221122222221111111222111112112112121212122222121111111111111111111111111111", "positions_angstrom": [[6.782, 2.084, 7.641], [9.444, 8.133, 10.882], [2.41, 1.189, 8.439], [6.141, 0.869, 5.402], [3.049, 3.938, 14.125], [6.708, 7.78, 6.67], [5.359, 7.693, 12.31], [10.295, 1.882, 11.109], [10.373, 4.791, 9.905], [6.171, 9.054, 12.898], [2.424, 3.551, 12.678], [4.824, 8.987, 5.523], [7.979, 6.825, 7.088], [5.482, 2.463, 12.159], [4.866, 6.133, 9.938], [9.088, 5.642, 10.378], [10.348, 5.186, 8.324], [2.372, 0.53, 9.92], [8.553, 7.116, 9.983], [9.706, 1.882, 8.044], [1.256, 1.237, 10.857], [6.148, 5.118, 12.065], [10.115, 3.256, 10.287], [5.014, 4.557, 7.839], [5.187, 1.097, 11.314], [10.426, 5.354, 6.708], [1.465, 5.712, 6.256], [2.59, 4.703, 11.492], [2.101, 9.459, 9.519], [2.702, 5.34, 8.534], [1.206, 5.14, 10.763], [10.083, 3.88, 6.152], [9.796, 2.007, 12.616], [9.359, 0.531, 8.878], [7.016, 2.098, 6.029], [4.957, 0.007, 6.13], [5.346, 5.989, 5.58], [6.513, 0.741, 8.498], [1.21, 9.049, 8.162], [5.143, 7.518, 6.19], [9.977, 2.309, 6.498], [7.051, 7.168, 10.545], [10.251, 9.072, 13.198], [3.204, 5.988, 12.234], [9.336, 6.486, 6.213], [7.905, 10.429, 8.517], [3.711, 0.828, 10.747], [2.366, 6.455, 7.407], [0.948, 1.643, 6.163], [5.444, 10.358, 12.313], [6.14, 1.126, 10.013], [7.331, 5.355, 7.277], [8.784, 6.883, 13.242], [8.602, 1.874, 5.689], [3.616, 3.964, 10.389], [1.222, 7.476, 7.952], [6.362, 3.542, 5.628], [3.753, 7.246, 7.053], [2.174, 0.802, 6.843], [5.775, 6.476, 11.235], [5.979, 4.816, 6.558], [10.334, 9.829, 8.437], [5.356, 10.391, 7.727], [4.13, 4.898, 9.155], [1.809, 9.721, 6.814], [10.349, 0.836, 15.082], [5.919, 3.785, 12.993], [3.577, 0.885, 6.022], [9.282, 0.821, 10.438], [2.201, 5.211, 14.772], [9.054, 8.265, 12.459], [8.545, 7.534, 8.408], [7.517, 5.633, 22.772], [0.773, 9.935, 16.847], [2.265, 6.752, 23.068], [2.454, 7.011, 20.915], [8.672, 2.513, 16.487], [9.267, 1.5, 23.07], [5.631, 2.518, 16.211], [7.515, 8.159, 22.58], [8.521, 10.487, 17.402], [4.015, 4.168, 24.168], [4.007, 2.912, 22.585], [5.766, 8.125, 24.531], [2.265, 1.503, 23.07], [6.984, 1.85, 18.764], [5.768, 6.751, 23.063], [4.015, 9.417, 24.166], [2.268, 5.318, 24.598], [0.682, 6.646, 18.379], [9.016, 6.644, 20.814], [0.512, 8.158, 22.582], [7.473, 8.217, 20.354], [3.993, 3.375, 17.048], [4.113, 2.982, 20.537], [5.769, 5.316, 24.592], [0.514, 2.909, 22.587], [5.913, 6.976, 21.022], [0.311, 10.029, 20.525], [5.767, 1.501, 23.068], [9.266, 2.873, 24.54], [2.263, 8.125, 24.538], [5.766, 0.065, 24.595], [2.267, 0.067, 24.596], [4.015, 0.386, 22.776], [7.515, 2.909, 22.584], [2.456, 4.698, 17.511], [10.173, 1.086, 17.238], [5.325, 0.267, 19.222], [0.638, 2.78, 20.476], [4.268, 8.013, 20.41], [2.878, 2.918, 15.387], [6.892, 7.118, 16.287], [0.516, 9.414, 24.167], [7.516, 9.413, 24.165], [9.267, 0.064, 24.597], [0.715, 2.845, 17.14], [2.164, 1.534, 20.999], [5.645, 4.14, 20.417], [7.304, 9.197, 16.062], [6.092, 7.993, 18.697], [7.517, 0.384, 22.778], [8.925, 2.156, 14.335], [7.308, 3.02, 20.395], [9.265, 8.122, 24.534], [2.178, 5.745, 19.348], [2.455, 4.063, 20.402], [7.518, 4.167, 24.165], [5.671, 1.612, 20.912], [9.265, 5.316, 24.594], [3.921, 6.637, 18.906], [0.517, 4.165, 24.171], [3.721, 9.702, 19.489], [5.765, 2.876, 24.536], [8.804, 7.57, 18.397], [0.517, 0.382, 22.777], [0.518, 5.631, 22.778], [2.265, 2.876, 24.542], [9.268, 6.75, 23.065], [4.007, 8.161, 22.582], [9.231, 2.212, 20.959], [4.015, 5.635, 22.777], [8.061, 4.514, 19.173], [4.12, 2.132, 18.65], [5.262, 4.904, 17.237], [8.306, 5.675, 14.982], [7.72, 9.188, 12.508], [3.31, 7.366, 14.09], [2.284, 9.518, 14.131], [0.699, 8.932, 19.06], [5.984, 10.369, 17.27], [0.266, 1.142, 19.23], [0.633, 9.504, 14.809], [5.308, 6.775, 17.398], [7.313, 3.549, 13.838], [0.833, 4.375, 16.149], [8.991, 9.592, 20.637], [6.059, 9.584, 20.63], [4.673, 4.22, 13.993], [7.047, 1.559, 16.837], [0.005, 8.179, 17.397], [10.155, 3.827, 14.724], [9.344, 5.832, 19.161], [1.05, 7.753, 15.77], [4.119, 7.464, 16.244], [0.226, 4.617, 19.687], [6.021, 8.898, 14.488], [9.189, 8.5, 15.832], [7.526, 0.666, 15.078], [9.891, 5.4, 16.779]]}, "structure_after_r2SCAN": {"cell_angstrom": [10.5, 10.5, 30.0], "elements": "O O O O Si O O Si Si Si O O Si O O O O Si Si O O O O O Si Si O Si O O O O O Si Si Si O Si Si Si Si O O O O O O Si O O O O O O O O O O Si Si Si O O Si O O Si O O O Si O O O Hf O O Hf O O O Hf O O Hf O Hf Hf O O O O Hf Hf Hf O O O Hf Hf O O O O O O O Hf Hf Hf Hf O O Hf Hf O O O O Hf O O Hf Hf O Hf O Hf O O O Hf O O O O O O Hf O O O O O O La O La O O O O Nb Nb O Nb O O O Nb Nb O Nb O O O O O O O", "tags": "01001011111001110110111010011010100000000111001001101010000100000110111021211212122221222112111221122222221111111222111112112112121212122222121111111111111111111111111111", "positions_angstrom": [[6.782, 2.084, 7.641], [9.458, 8.244, 10.718], [2.41, 1.189, 8.439], [6.141, 0.869, 5.402], [2.781, 3.935, 14.042], [6.708, 7.78, 6.67], [5.381, 7.722, 12.354], [10.364, 1.912, 11.056], [10.375, 4.826, 9.891], [6.261, 9.041, 12.991], [2.236, 3.578, 12.564], [4.824, 8.987, 5.523], [7.979, 6.825, 7.088], [5.423, 2.459, 12.133], [4.868, 6.123, 9.955], [9.09, 5.658, 10.384], [10.348, 5.186, 8.324], [2.41, 0.5, 9.911], [8.544, 7.129, 9.978], [9.706, 1.882, 8.044], [1.304, 1.224, 10.838], [6.035, 5.148, 12.167], [10.221, 3.276, 10.224], [5.014, 4.557, 7.839], [5.211, 1.037, 11.356], [10.426, 5.354, 6.708], [1.465, 5.712, 6.256], [2.548, 4.704, 11.407], [2.118, 9.436, 9.509], [2.702, 5.34, 8.534], [1.199, 5.259, 10.709], [10.083, 3.88, 6.152], [9.893, 2.14, 12.549], [9.359, 0.531, 8.878], [7.016, 2.098, 6.029], [4.957, 0.007, 6.13], [5.346, 5.989, 5.58], [6.513, 0.741, 8.498], [1.21, 9.049, 8.162], [5.143, 7.518, 6.19], [9.977, 2.309, 6.498], [7.059, 7.126, 10.589], [10.347, 9.378, 12.944], [3.231, 5.947, 12.154], [9.336, 6.486, 6.213], [7.905, 10.429, 8.517], [3.748, 0.708, 10.768], [2.366, 6.455, 7.407], [0.948, 1.643, 6.163], [5.512, 10.359, 12.426], [6.143, 1.083, 10.031], [7.331, 5.355, 7.277], [9.193, 6.981, 13.01], [8.602, 1.874, 5.689], [3.585, 3.934, 10.349], [1.222, 7.476, 7.952], [6.362, 3.542, 5.628], [3.753, 7.246, 7.053], [2.174, 0.802, 6.843], [5.748, 6.491, 11.274], [5.979, 4.816, 6.558], [10.334, 9.829, 8.437], [5.356, 10.391, 7.727], [4.13, 4.898, 9.155], [1.809, 9.721, 6.814], [10.392, 0.99, 15.009], [5.782, 3.762, 13.028], [3.577, 0.885, 6.022], [9.314, 0.858, 10.433], [2.033, 5.234, 14.716], [9.19, 8.418, 12.311], [8.545, 7.534, 8.408], [7.373, 5.664, 22.342], [0.708, 9.885, 16.631], [2.121, 6.783, 22.639], [2.286, 7.092, 20.518], [8.542, 2.35, 16.365], [9.123, 1.532, 22.64], [5.348, 2.072, 15.796], [7.371, 8.19, 22.15], [8.428, 10.303, 17.087], [3.871, 4.199, 23.739], [3.863, 2.943, 22.156], [5.622, 8.156, 24.102], [2.121, 1.534, 22.64], [6.76, 1.786, 18.329], [5.623, 6.782, 22.634], [3.87, 9.448, 23.736], [2.124, 5.349, 24.168], [0.804, 6.373, 17.42], [8.84, 6.659, 20.38], [0.368, 8.19, 22.152], [7.374, 8.158, 19.965], [3.881, 3.101, 16.676], [3.917, 3.004, 20.142], [5.624, 5.348, 24.162], [0.369, 2.94, 22.157], [5.762, 6.987, 20.575], [0.23, 9.671, 20.24], [5.622, 1.532, 22.638], [9.122, 2.904, 24.11], [2.119, 8.156, 24.108], [5.621, 0.096, 24.165], [2.122, 0.098, 24.166], [3.871, 0.417, 22.346], [7.371, 2.94, 22.154], [2.467, 4.524, 17.313], [10.006, 1.032, 17.086], [5.14, 0.307, 18.821], [0.507, 2.729, 19.908], [4.123, 8.075, 20.044], [2.474, 2.829, 15.209], [6.845, 6.582, 16.053], [0.371, 9.445, 23.737], [7.372, 9.444, 23.735], [9.122, 0.095, 24.167], [0.452, 2.908, 17.454], [2.085, 1.652, 20.589], [5.487, 4.107, 20.032], [7.24, 8.62, 16.404], [6.235, 7.811, 18.123], [7.372, 0.415, 22.348], [8.946, 2.269, 14.221], [7.119, 2.936, 19.942], [9.121, 8.153, 24.105], [2.056, 5.797, 18.985], [2.305, 4.147, 20.025], [7.373, 4.198, 23.735], [5.489, 1.588, 20.52], [9.121, 5.347, 24.164], [3.856, 6.643, 18.569], [0.372, 4.196, 23.741], [3.531, 9.668, 19.042], [5.621, 2.907, 24.106], [8.755, 7.581, 17.98], [0.372, 0.413, 22.347], [0.374, 5.662, 22.348], [2.12, 2.907, 24.112], [9.124, 6.781, 22.635], [3.863, 8.192, 22.152], [9.096, 2.315, 20.443], [3.871, 5.666, 22.347], [7.827, 4.54, 18.875], [3.861, 2.006, 18.326], [5.22, 4.495, 17.094], [8.411, 5.725, 14.576], [7.762, 9.159, 12.455], [3.127, 7.369, 13.9], [2.459, 9.837, 13.927], [0.563, 8.483, 18.78], [5.903, 10.165, 17.006], [0.194, 0.817, 19.028], [0.806, 9.764, 14.518], [5.236, 6.342, 17.135], [7.225, 3.608, 13.812], [0.692, 4.429, 16.288], [8.872, 9.536, 20.284], [5.877, 9.508, 20.108], [4.459, 4.073, 14.002], [6.912, 1.257, 16.328], [0.0, 8.11, 16.937], [10.183, 3.891, 14.767], [9.158, 5.729, 18.677], [1.088, 7.93, 15.194], [4.155, 7.002, 15.886], [0.1, 4.793, 19.388], [6.261, 8.791, 14.581], [9.099, 8.237, 15.609], [7.503, 0.882, 14.569], [9.436, 5.154, 16.751]]}, "run_times": ["melt and quench of 2 cells with the learned potential PET-MAD, 64 runs (170 atoms): 2,543 to 5,488 s each on 4 vCPUs (AMD EPYC, Intel Xeon).", "r²SCAN relaxation, 128 runs (170 atoms): 110 to 845 s each on 16 vCPUs (AMD EPYC, Intel Xeon).", "HSE06 single point, 4 runs (170 atoms): 463 to 545 s each on 16 vCPUs (AMD EPYC)."]}